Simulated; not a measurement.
{"formula": "CaYCuTeSe2", "space_group": "Cmcm", "property": "point defect", "of": {"defect": "Cr on Cu's site"}, "method": {"name": "HSE06 supercell at one k-point, with the atoms held where r²SCAN+rVV10 left them after a search in PBEsol, and corrected for its size", "program": "VASP 6.6.1, with our DFT code for the band gap and the permittivities, and pydefect 0.10.1 for the correction", "known_error": "Twelve levels of V to Ni in five semiconductors, none an oxide or halide, lay 0.2 eV too near the valence band on average and up to 0.75."}, "notes": ["Charges from +3 to −3 were calculated, in a supercell of 60 atoms whose images lie 11.1 Å apart. There, at one mean-value k-point, away from Γ, VASP relaxed 38 defect structures with PBEsol, and then, with r²SCAN+rVV10, the best at each charge that the defect held. A relaxation stops, often at its first step in the second functional, once it is predicted to gain under 4 meV more in the first or 8 meV in the second, and that gain is counted. One that runs out of steps may have up to 50 meV left. The size correction (after Kumagai and Oba) uses a static permittivity of 13.1 to 17.3 by axis.", "Where Cr has a partly filled d or f shell, its levels are less sure, since its structures and spins come from semilocal functionals, and a hybrid too can misplace such a shell.", "Only the nearest neighbours are listed, so longer bonds may be left out.", "The remaining notes are on the crystal's structure and ground state.", "r²SCAN+rVV10 puts Cu's and Ag's filled d levels too high, so such a compound's gap is typically 0.6 to 1.1 eV too narrow, and can close."], "structure": {"cell": {"a": 4.034, "b": 13.549, "c": 11.07}, "sites": [["Ca", "4c", 0, 0.2187, 0.25], ["Y", "4a", 0, 0, 0], ["Cu", "4c", 0, 0.5242, 0.25], ["Te", "4c", 0, 0.9013, 0.25], ["Se", "8f", 0, 0.3648, 0.5766]], "relaxed_in": "r²SCAN+rVV10", "starting_structure": "a calculated one from the Open Quantum Materials Database"}, "values": {"host_band_gap_eV": 1.47, "stable_charges": [1, 0], "transition_levels": [{"charges": "+1/0", "above_valence_band_eV": 0.29, "below_conduction_band_eV": 1.17}]}, "ground_state": {"method": "r²SCAN+rVV10", "program": "our DFT code", "energy_above_hull_meV_per_atom": 41, "magnetic_order": "none"}, "notes_on_the_results": {"notes": ["VASP then ran HSE06 on six of the defect's structures and on the perfect cell, with the atoms held. Those are the states that were stable in r²SCAN or might become so, with any other spin that lay lowest in PBEsol but that neither of the two could hold, and the hybrid hasn't tested any other charge. The valence-band top is the perfect cell's highest level, moved by r²SCAN's step from its k-point to the true top, and the gap of 1.5 eV is HSE06's by our DFT code. These values leave out spin–orbit coupling, which narrows the ground state's gap by 0.07 eV.", "As the Fermi level rises through the gap, the defect's charge goes from +1 to 0. (+1/0) lies 0.29 eV above the valence-band top and 1.17 eV below the conduction-band bottom. No negative state was found to be stable in the gap.", "Counting from the valence-band top, the study from r²SCAN+rVV10's energies, in the same gap, has (+1/0) at 0.33 eV.", "At a charge of +1, with four unpaired electrons and 94% of the atoms' spin on one Cr, it has 2 Se at 2.50 Å and 2 Te at 2.65 Å, where Cu had 2 Se at 2.44 Å and 2 Te at 2.62 Å. At a charge of 0, with five unpaired electrons and 93% of the atoms' spin on one Cr, it has 2 Se at 2.53 Å and 2 Te at 2.68 Å, where Cu had 2 Se at 2.44 Å and 2 Te at 2.62 Å.", "In HSE06 some of the charge is in a band at a charge of −1, −2 and −3, so those are left out."]}, "run_times": {"this_property": ["Our DFT code, r²SCAN single point, 2 runs (12 atoms): 12 s (40 k-points) and 36 s (144 k-points) on 4 vCPUs (AMD EPYC).", "Our DFT code, r²SCAN single point with band energies, 2 runs (12 atoms, 40 k-points): 16 s (bands at 4 k-points) and 27 s (bands at 52 k-points) on 4 vCPUs (AMD EPYC).", "Our DFT code, HSE06 single point with band energies (12 atoms, 81 k-points, bands at 1 k-point): 2.6 min on 16 vCPUs (AMD EPYC).", "Our DFT code, r²SCAN single point with band energies (12 atoms, 96 k-points, bands at 4 k-points): 21 s on 4 vCPUs (Intel Xeon).", "Our DFT code, r²SCAN DFPT Γ-point phonons, permittivity and Born charges with their ground state (12 atoms, 96 k-points, further k-points of its own for the field's response): 2.7 min on 16 vCPUs (Intel Xeon).", "pydefect, finite-size charge corrections, 48 runs: 2 to 4 s each on 4 vCPUs, summing to 1.9 min.", "Its runs, timed or not, include those on the perfect crystal, and the semilocal search for the defect's structures."]}}